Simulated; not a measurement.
{"formula": "Pm7AgCl12", "space_group": "R-3", "property": "core-level shift in X-ray photoemission", "of": {"line": "Pm 3d", "reference": "fcc promethium, in space group 225"}, "method": {"name": "r²SCAN without spin–orbit coupling, with a core electron lifted to the Fermi level on one atom in a supercell of 40 atoms, and the valence electrons relaxed (ΔSCF). Our own script subtracts the reference crystal's result", "program": "VASP 6.6.1", "known_error": "We have set no line of Pm against a measurement, and it may miss by more than other elements' did. Our only tests on magnets were ten lines of Fe, Co, Ni, NiO, Co₃Sn₂S₂, CuBi₂O₄ and VN (to which r²SCAN gives moments), of which divalent Cu's lay 1.5 eV below the measured one, and the others from 0.7 below to 0.4 above, while in ionic oxides without moments most lines were about 1 eV too high."}, "notes": ["The 4f shell of Pm is frozen as in the trivalent ion, so it neither screens a hole nor couples to it. A real line is a multiplet, and lies several eV away if the ion has another valence.", "The sites of Pm are numbered as the structure lists them, and a value without a site is the mean over its atoms.", "A positive shift is a higher binding energy than the reference's. The initial-state part is from the level's depth in the ground state, and the screening part is positive where the hole is screened less well than in the reference. Satellites, vibrations and surfaces are left out.", "The level's depth is from the crystal's own cell, and the screening part from two runs of the supercell with the same settings, with the hole and without. There the hole's atom is a species of its own, and the others may have softer PAW files.", "The reference was calculated at its structure as relaxed in r²SCAN.", "The remaining notes are on the crystal's structure and ground state.", "Pm is calculated as trivalent, with its 4f electrons held in the core, so their moment and levels are left out. Its PAW file is pslibrary's, regenerated with an added f projector that was set by agreement with VASP.", "Going by its neighbours Nd and Sm, Pm is probably divalent in salts such as its diiodide, but is held trivalent here. This crystal's salt-forming anions can't take three electrons from each Pm, so it may really hold Pm²⁺, with another gap, volume and energy, or lie above a mixture that does.", "r²SCAN+rVV10 can give a metal moments that are too large, or that the real one lacks, and can choose the wrong order."], "caution": "Some of these results are doubtful; see the notes after them.", "structure": {"cell": {"a": 14.974, "c": 8.626}, "sites": [["Pm", "3a", 0, 0, 0], ["Pm", "18f", 0.0442, 0.1738, 0.3039], ["Ag", "3b", 0, 0, 0.5], ["Cl", "18f", 0.0384, 0.591, 0.1612], ["Cl", "18f", 0.049, 0.1921, 0.8532]], "relaxed_in": "r²SCAN+rVV10", "starting_structure": "a guess, made by putting other elements into a known structure and scaling its cell"}, "values": {"binding_energy_shift_eV": 1.16, "initial_state_part_eV": 1.05, "screening_part_eV": 0.11, "binding_energy_shift_by_site_eV": {"Pm1": 0.39, "Pm2": 1.29}, "initial_state_part_by_site_eV": {"Pm1": 0.12, "Pm2": 1.21}, "screening_part_by_site_eV": {"Pm1": 0.26, "Pm2": 0.09}, "counted_from": "the Fermi level", "reference_counted_from": "the Fermi level"}, "ground_state": {"method": "r²SCAN+rVV10", "program": "our DFT code", "energy_above_hull_meV_per_atom": 93, "magnetic_order_without_4f_moments": "ferromagnetic", "kind_of_order_is_decided_in_this_method": false}, "notes_on_the_results": {"notes": ["Only the shift is given, since we have no measured line of the reference to set a scale.", "The spins were started in the crystal's ferromagnetic order. The reference, fcc promethium, is calculated with no moments allowed, so any shift includes what the moments themselves do. The calculated moment on Pm, if it is real, would split the line into a multiplet. That is left out, since the level is averaged over both spins, so a spectrum's tallest peak may lie elsewhere. The hole changes its atom's valence moment from 0.1 to 0.5 μB at Pm2. A real line then has satellites, and this is the energy of its best screened part.", "A magnetic oxide or halide that has no gap here may be a false metal, whose orbitals can rearrange throughout the supercell once the hole lowers the symmetry, and so make the hole too cheap. A cell of 20 atoms gives the same cost within 0.1 eV, which shows no sign of such a rearrangement. It doesn't tell whether the real crystal has a gap.", "The remaining notes are on the crystal's structure and ground state.", "The magnetic order is undecided, since the lowest states are too close to rank with confidence."]}, "run_times": {"this_property": ["VASP, r²SCAN ground state with its core levels, 2 runs: 11 s (1 atom, 18×18×18 k-mesh) and 27 min (20 atoms, 200 k-points, spin-polarised) on 16 vCPUs.", "VASP, r²SCAN ΔSCF core-level binding energy from a ground state and a core-hole run, 5 runs: from 3.1 min (27 atoms, 3×3×3 k-mesh) to 24 min (40 atoms, 3×3×3 k-mesh, spin-polarised) on 16 vCPUs, summing to 71 min.", "Together these used 26 vCPU-hours.", "Its runs, timed or not, include those on its reference."]}}